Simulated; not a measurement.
{"formula": "C20H12N2O2", "space_group": "P-1", "property": "relaxed structure and formation energy", "method": {"name": "r²SCAN+rVV10", "program": "dft", "known_error": "On molecular and organic crystals with hydrogen in our tests, none with a Hubbard U, it put 14 formation energies 0.1 eV per atom below their measured enthalpies, and made volumes 5% too small, on average. Its competing phases and elements may have used any of our builds. Put on one zero, their energies agreed within 0.13 meV per atom in nine of ten, but about one magnetic run in fifty ended in another state."}, "notes": ["The hull is built from a list of measured and predicted phases of these elements, in the same method. Most of those were relaxed by a learned potential and then loosely by DFT, which in a few left the potential's cell as it was.", "The formation energy leaves out zero-point energy, which matters with so much hydrogen, and in our tests those of compounds rich in N–H bonds lay 0.06 to 0.19 eV per atom below their measured enthalpies.", "The cohesive energy is relative to free atoms, and not to free molecules.", "An organic compound can lie far above the hull and still keep, since its bonds change only over high barriers.", "The groups are judged by their atoms' distances, and leave out bonds to metals.", "A label such as C1 counts that element's sites, in the structure's order.", "The formation energy is relative to graphite, H₂ molecules, O₂ molecules and N₂ molecules.", "Our list of phases has no other structure of this formula, so none was compared."], "caution": "Some of these results are doubtful; see the notes after them.", "values": {"formation_energy_eV_per_atom": -0.113, "energy_above_hull_meV_per_atom": 168, "cohesive_energy_eV_per_atom": 5.6, "band_gap_eV": 1.46, "gap_is_direct": false, "least_direct_gap_eV": 1.48, "density_g_per_cm3": 1.57, "volume_Å3_per_atom": 9.19, "magnetic_order": "none", "covalent_groups_of_non_metals_per_formula_unit": {"C20H12N2O2": 1}, "dimensions_of_bonding": 0, "is_polar": false, "nearest_neighbours_Å": {"H–N": 1.02, "C–H": 1.08, "C–O": 1.25, "C–N": 1.36, "C–C": 1.37}, "neighbours": {"C1 and C4": "3 C at 1.39 to 1.46 Å", "C2": "1 O at 1.25 Å and 2 C at 1.45 and 1.46 Å", "C3, C6, C7, C9 and C10": "1 H at 1.08 to 1.09 Å and 2 C at 1.37 to 1.41 Å (C–C–C 120 to 121°)", "C5 and C8": "1 N at 1.36 to 1.37 Å and 2 C at 1.39 to 1.42 Å", "H1, H2, H3, H5 and H6": "1 C at 1.08 to 1.09 Å", "H4": "1 N at 1.02 Å, facing 1 O at 1.86 Å (N–H···O 155°)", "O": "1 C at 1.25 Å", "N": "1 H at 1.02 Å and 2 C at 1.36 and 1.37 Å (C–N–C 123°)"}, "lowest_mixture_of_other_formulas": [{"formula": "C", "share_of_atoms": 0.542}, {"formula": "NH3·H2O", "space_group": "Pbca", "share_of_atoms": 0.389, "formation_energy_eV_per_atom": -0.675}, {"formula": "CH4", "space_group": "I-43m", "share_of_atoms": 0.069, "formation_energy_eV_per_atom": -0.258, "structure_is_from": "the Materials Project"}], "energy_above_that_mixture_meV_per_atom": 168}, "measured": ["Measured at an unlisted temperature: a = 3.802 Å, b = 6.612 Å, c = 14.485 Å, α = 100.68°, β = 94.40° and γ = 102.11° (Paulus et al., CrystEngComm, 2007; COD 7202511). The relaxed volume is 4.7% smaller. In the measured cell, the relaxed fractional coordinates put the farthest atom 0.55 Å from its measured place. One C atom's nearest O in the measured crystal lies at 1.37 Å, and in the relaxed one those two lie 1.25 Å apart. One C atom's 2 nearest C in the measured crystal lie at a mean of 1.33 Å, and in the relaxed one the same atoms lie at a mean of 1.41 Å. Either the calculation or the measurement may be at fault, since published coordinates are often much less sure than the cell.", "Measured: volume 9.65 Å³/atom (diffraction)."], "structure": {"cell": {"a": 3.734, "b": 6.387, "c": 14.621, "alpha": 101.7, "beta": 97.39, "gamma": 100.35}, "sites": [["C", "2i", 0.0203, 0.1747, 0.0773], ["C", "2i", 0.0382, 0.3565, 0.1579], ["C", "2i", 0.1355, 0.5363, 0.6839], ["C", "2i", 0.1241, 0.6999, 0.7631], ["C", "2i", 0.1367, 0.0428, 0.9192], ["C", "2i", 0.1525, 0.214, 0.9964], ["C", "2i", 0.2822, 0.5879, 0.6078], ["C", "2i", 0.2715, 0.9205, 0.7642], ["C", "2i", 0.4191, 0.8083, 0.6085], ["C", "2i", 0.4159, 0.9727, 0.6853], ["H", "2i", -0.0278, 0.6319, 0.3145], ["H", "2i", 0.2897, 0.4602, 0.5472], ["H", "2i", 0.2631, 0.381, 0.9939], ["H", "2i", 0.4082, 0.2375, 0.8423], ["H", "2i", 0.4734, 0.8569, 0.3123], ["H", "2i", 0.4655, 0.1503, 0.4516], ["O", "2i", 0.1823, 0.5483, 0.1582], ["N", "2i", 0.2716, 0.0826, 0.8404]], "relaxed_in": "r²SCAN+rVV10", "before_relaxation": {"source": "a measured one from the Crystallography Open Database", "space_group": "P-1", "cell": {"a": 3.802, "b": 6.612, "c": 14.485, "alpha": 100.68, "beta": 94.4, "gamma": 102.11}, "sites": [["C", "2i", 0.0258, 0.1712, 0.0767], ["C", "2i", 0.0479, 0.3326, 0.1582], ["C", "2i", 0.095, 0.5616, 0.6706], ["C", "2i", 0.0973, 0.7178, 0.751], ["C", "2i", 0.1523, 0.0399, 0.9194], ["C", "2i", 0.1801, 0.2101, 0.9961], ["C", "2i", 0.2214, 0.6187, 0.5987], ["C", "2i", 0.2718, 0.9234, 0.7551], ["C", "2i", 0.4174, 0.8274, 0.6045], ["C", "2i", 0.4314, 0.9796, 0.6851], ["H", "2i", 0.0137, 0.5795, 0.332], ["H", "2i", 0.2016, 0.5122, 0.5384], ["H", "2i", 0.3004, 0.3465, 0.9921], ["H", "2i", 0.415, 0.2168, 0.8382], ["H", "2i", 0.4727, 0.8772, 0.3166], ["H", "2i", 0.475, 0.131, 0.4523], ["O", "2i", 0.216, 0.5388, 0.1601], ["N", "2i", 0.3104, 0.0837, 0.8384]]}}, "notes_on_the_results": {"notes": ["DFT reaches this structure both by itself and after a learned potential has taken the relaxation's first steps. No distortion of lower symmetry was looked for, except any that an order of spins or orbitals brings, so the crystal may be unstable against one.", "The strongest bonds, judged by their lengths, form separate C₂₀H₁₂O₂N₂ groups, and the shortest contact between those is H–O at 1.86 Å. Between atoms other than H it is O–N at 2.82 Å.", "No moments survive from a start with parallel spins.", "The band gap is indirect, from the zone-boundary point k = (0.5, 0, −0.5) to the zone-boundary point k = (0, 0.5, −0.5). The least direct gap lies at the zone-boundary point k = (0, 0.5, 0). Here k is in the reciprocal axes of the conventional cell.", "In our tests on crystals of molecules, so narrow a gap in r²SCAN+rVV10 was typically 25 to 40% narrower than HSE06's, which may itself be too narrow."]}, "run_times": {"relaxation_and_ground_state": ["The learned potential PET-MAD, first guess at the structure, which DFT may not use (36 atoms): 30 s on 4 vCPUs (AMD EPYC).", "r²SCAN+rVV10 single point, 2 runs (36 atoms, 30 k-points, spin-polarised): 9 s each on 16 vCPUs (AMD EPYC).", "r²SCAN+rVV10 relaxation, 5 runs (36 atoms): from 10 s (32 k-points, 2 steps) to 21 s (30 k-points, 13 steps) on 16 vCPUs (AMD EPYC), summing to 74 s.", "r²SCAN+rVV10 single point with band energies, 2 runs (36 atoms, 32 k-points): 8 s (bands at 66 k-points) and 17 s (bands at 150 k-points) on 16 vCPUs (AMD EPYC).", "Together these used 33 vCPU-minutes."]}}